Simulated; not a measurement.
{"formula": "Tb3Co11B4", "space_group": "P6/mmm", "property": "surface energy and work function", "of": {"face": "(0 0 0 1)", "terminations": ["3 Co, with TbB2 at 1.44 Å, 3 Co at 2.90 Å and TbB2 at 4.36 Å beneath it as cut", "TbCo2, with 3 Co at 1.93 Å beneath it as cut"]}, "method": {"name": "r²SCAN on a slab", "program": "our DFT code", "known_error": "In our r²SCAN tests on four faces of Fe and Ni, work functions were 0.25 to 1.0 eV too low, and Fe's mean surface energy matched measurement; other magnets' are untested."}, "notes": ["The slab was started in the crystal's magnetic order, and no other was tried at the face.", "The surface stress is rough: in our test on one face of a metal, it went from 0.8 to 1.9 N/m with the mesh and the thickness.", "The moments are sizes, for each element's outermost atoms, however deep those lie. Each is within a sphere whose radius is about 0.4 of its atom's shortest bond, so a change in that bond at the face changes the value by that alone.", "The cut breaks 27.3 Co–Co (2.42 Å), 27.3 Tb–Co (3.17 Å) and 4.6 Tb–Tb (3.33 Å) bonds per nm², for the two new faces together.", "The slab's two sides differ, so its energy and stress are their means, and any pair of numbers is in the order of the terminations.", "The slab is bare and stoichiometric. A learned potential (PET-OMat) chose its cut and starting positions, from which r²SCAN relaxed it, with its middle held. A reconstruction may have been missed, and no other thickness was tried.", "The remaining notes are on the crystal's structure and ground state.", "Tb is calculated as trivalent, with its 4f electrons held in the core, so their moment and levels are left out. Its PAW file is pslibrary's, regenerated with an added f projector that was set by agreement with VASP.", "r²SCAN puts the magnetic metals Cr, Fe and Co too low in energy beside many of their compounds, so one that has been made can seem unstable, most of all where that element is among its competing phases.", "r²SCAN can give a metal moments that are too large, or that the real one lacks, and can choose the wrong order."], "caution": "Some of these results are doubtful; see the notes after them.", "structure": {"cell": {"a": 5.034, "c": 9.665}, "sites": [["Tb", "1a", 0, 0, 0], ["Tb", "2e", 0, 0, 0.3444], ["Co", "2c", "1/3", "2/3", 0], ["Co", "3g", 0.5, 0, 0.5], ["Co", "6i", 0.5, 0, 0.1999], ["B", "4h", "1/3", "2/3", 0.3519]], "relaxed_in": "r²SCAN", "starting_structure": "a calculated one from the Materials Project", "slab": {"atoms": 36, "thickness_A": 19.3, "surface_cell": {"a": 5.03, "b": 5.03, "gamma": 120.0}}}, "values": {"mean_surface_energy_J_per_m2": 2.14, "work_function_eV": [4.56, 3.87], "mean_tensile_surface_stress_averaged_over_directions_N_per_m": 0.3, "outer_atoms_move_out_from_slab_middle_A": [{"Co": -0.08}, {"Tb": -0.01, "Co": -0.08}], "moment_within_spheres_of_topmost_atoms_μB": [{"Co": 1.38}, {"Co": 1.96}], "their_moment_within_spheres_in_the_crystal_μB": [{"Co": 1.34}, {"Co": 1.95}]}, "ground_state": {"method": "r²SCAN", "program": "our DFT code", "energy_above_hull_meV_per_atom": 41, "magnetic_order_without_4f_moments": "ferromagnetic", "kind_of_order_is_decided_in_this_method": false}, "notes_on_the_results": {"notes": ["Those differ slightly, which adds to the error of any difference between the runs, and can by itself fail a check.", "The remaining notes are on the crystal's structure and ground state.", "The magnetic order is undecided, since the lowest states are too close to rank with confidence."]}, "run_times": {"this_property": ["The learned potential PET-OMat, first guess at the structure, which DFT may not use (18 atoms): 11 s on 4 vCPUs (AMD EPYC).", "The learned potential PET-OMat, screening and relaxations of candidate slabs, 4 runs: from 45 s (at most 96 atoms, 1 face) to 4.3 min (at most 96 atoms, 9 faces) on 16 vCPUs, summing to 7.7 min.", "Our DFT code, r²SCAN relaxation in a fixed cell (36 atoms, 64 k-points, spin-polarised, cell with vacuum, 5 steps): 9.3 min on 16 vCPUs (Intel Xeon).", "Our DFT code, r²SCAN single point, 2 runs (spin-polarised): 66 s (18 atoms, 847 k-points) and 5.3 min (36 atoms, 121 k-points, cell with vacuum) on 16 vCPUs (Intel Xeon).", "Our DFT code, r²SCAN relaxation in a fixed cell, 3 runs (54 atoms, 32 k-points, spin-polarised, cell with vacuum): from 8.8 min (5 steps) to 24 min (6 steps) on 16 vCPUs (Intel Xeon), summing to 50 min.", "Our DFT code, r²SCAN single point, 5 runs (spin-polarised): from 4.0 min (18 atoms, 990 k-points) to 18 min (54 atoms, 55 k-points, cell with vacuum) on 16 vCPUs (Intel Xeon), summing to 58 min.", "Together these used 35 vCPU-hours.", "These runs were for 4 cuts of its faces together."]}}